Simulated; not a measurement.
{"formula": "SrTeSe2", "space_group": "Pmn2_1", "property": "electronic permittivity and Born charges", "method": {"name": "HSE06 perturbation theory, with the ions held, on the structure from r²SCAN+rVV10", "program": "dft", "known_error": "In our tests of HSE06 on 19 crystals without moments, the electronic permittivity was typically 2% from the measured one, and at worst 35% too low."}, "notes": ["The indices and the reflectance, at normal incidence, hold well below the gap and above the vibrations, and the polarisability is by Clausius and Mossotti's relation. A single permittivity is a mean over directions, and the single index and the reflectance follow from the mean electronic permittivity. The principal indices are listed lowest first, and the birefringence is their spread.", "Tensors have x along a and y in the plane of a and b, and a Born tensor is that of the atom at its site's listed position, with a row for each direction of the field.", "The structure's stability wasn't tested in HSE06.", "The values leave out spin–orbit coupling.", "The remaining notes are on the crystal's structure and ground state.", "Without spin–orbit coupling, a narrow gap in r²SCAN+rVV10 of a compound of Sb, Te, Hg or Tl can be too wide as well as too narrow."], "caution": "Some of these results are doubtful; see the notes after them.", "values": {"electronic_permittivity": 8.86, "refractive_index": 2.98, "principal_refractive_indices": [2.251, 3.078, 3.471], "birefringence": 1.22, "reflectance_below_the_gap": 0.247, "electronic_polarisability_Å3_per_formula_unit": 21.7, "electronic_permittivity_tensor": [[12.0, 0, 0], [0, 5.07, 0], [0, 0, 9.47]], "born_charges_e": [{"site": "Sr", "mean": 2.26, "tensor": [[2.32, 0, 0], [0, 2.29, -0.41], [0, 0, 2.16]]}, {"site": "Te", "mean": 2.07, "tensor": [[4.01, 0, 0], [0, 0.05, -1.38], [0, -2.96, 2.16]]}, {"site": "Se", "mean": -2.16, "tensor": [[-3.16, -0.21, 0.96], [-0.14, -1.17, 0.12], [0.96, 0.17, -2.16]]}]}, "structure": {"cell": {"a": 7.893, "b": 4.602, "c": 6.924}, "sites": [["Sr", "2a", 0, 0.2269, 0], ["Te", "2a", 0, 0.5835, 0.4159], ["Se", "4b", 0.2365, 0.7428, 0.1664]], "relaxed_in": "r²SCAN+rVV10", "starting_structure": "a calculated one from the Alexandria database"}, "ground_state": {"method": "r²SCAN+rVV10", "program": "dft", "energy_above_hull_meV_per_atom": 71, "magnetic_order": "none"}, "notes_on_the_results": {"notes": ["Where the gap without exact exchange is narrow or closed, as it is here, HSE06's electronic permittivity can be far off."]}, "run_times": {"this_property": ["HSE06 single point (8 atoms, 54 k-points): 34 s on 16 vCPUs (Intel Xeon).", "HSE06 DFPT permittivity and Born charges with their ground state (8 atoms, 54 k-points, further k-points of its own for the field's response): 46 s on 32 vCPUs (AMD EPYC).", "Together these used 34 vCPU-minutes."]}}